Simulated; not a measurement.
{"material": "amorphous SiO₂/largely crystalline HfO₂ with an oxide layer of 50% Ga and 50% Ta", "family": "dipole layers between amorphous silica and largely crystalline hafnia", "design": {"dopant": "Ta", "codopant": "Ga", "share": 50}, "added_cations_1e14_per_cm2": {"Ga": 3.63, "Ta": 3.63}, "method": "Learned potentials made this structure. NEP89 quenched the two films, and PET-MAD relaxed them, and then, with every mass set to 25 u, melted the middle of the stack at 5000 K, held it at 3200 K for 4.5 ps, cooled it to 1400 K in 9 ps and then to 100 K, and relaxed it. r²SCAN at 500 eV (PAW, Γ point, dipole correction) then relaxed it for up to 12 steps, towards 0.12 eV/Å. Atoms tagged 0 stayed where the potentials put them, and those tagged 2 moved as one body. The undoped stacks' and crystalline oxides' values were calculated beforehand in the DFT code, with the same PAW files. A threshold shift is the vacuum step of a blank, which is the same stack with a layer of HfO₂, less this stack's.", "check_against_measurements": "This method missed its check: for six elements, differences between mean shifts were 0.32 V off, where 0.25 was allowed and predicting no change gives 0.44. That supports a large change's direction, and not its size. The other quantities are unchecked. No measured shift was compared for Ga.", "limits": "There is no silicon channel, gate metal or fixed charge, and the layer was put at the interface by hand. The potentials have no explicit long-range electrostatics. PET-MAD's energies favour large dipoles more than r²SCAN's do, so it probably exaggerates differences between layers. The slab's free faces can set its gap. The melt's height is fixed by an assumed volume for each oxide, which the added thickness mostly repeats.", "note": "This is one small glass. Its step scatters from glass to glass by 0.6 to 1.2 V, depending on the layer, so only the mean of many is a prediction. A state's shares are as the DFT code divides it among the atoms, and another division would give other shares.", "zero_of_the_shifts": "The blank only adds HfO₂ to HfO₂, which should shift nothing, yet its vacuum step lies 0.26 ± 0.05 V from that of the stack with no layer, for an unknown cause. So the zero of these shifts is unsure by about that much, and those from the blank were mostly more negative than the measured ones.", "threshold_shift_of_all_cells_V": {"mean": 0.022, "standard_error": 0.058, "cells": 127, "mean_from_the_stack_with_no_layer": 0.29}, "r2SCAN": {"vacuum_step_hafnia_less_silica_eV": -1.102, "slab_gap_eV": 3.793, "highest_filled_state_shares": {"Si": 0.0, "O": 0.94, "Hf": 0.05, "Ga": 0.0, "Ta": 0.0}, "lowest_empty_state_shares": {"Si": 0.0, "O": 0.34, "Hf": 0.05, "Ga": 0.01, "Ta": 0.59}, "threshold_shift_V": -1.3, "largest_force_left_eV_per_angstrom": 0.101, "dopants": {"Ga": {"effective_coordination_number": 3.99, "oxygen_bond_angstrom": 1.832, "share_of_its_oxygens_on_Si": 0.53, "share_of_its_oxygens_on_Hf": 0.27}, "Ta": {"effective_coordination_number": 5.17, "oxygen_bond_angstrom": 1.94, "share_of_its_oxygens_on_Si": 0.26, "share_of_its_oxygens_on_Hf": 0.42}}, "Si_O_Si_bridges": 40, "oxygens_on_one_Si": 15, "O_O_bonds": 0}, "structure_from_the_learned_potentials": {"cell_angstrom": [10.5, 10.5, 29.0], "elements": "Si O O O O O Si Si Si O O Si O O O O Si O Si O O Si Si O O O Si O O Si O O Si Si O Si O Si O O Si Si Si O O O O O Si O O O O O O O O O Si O O O Si O Si O Si O O O Si O Hf Hf Hf O O O O O O O O O O O O Hf Hf Hf O O Hf Hf Hf O Hf Hf O Hf Hf O O O O O Hf O O O Hf Hf O Hf O O O Hf O Hf O O O O O O O O Hf O O O O O O Hf Hf Hf O Hf O O O O O Ga O Ta O O O Ta Ta O O O Ga O Ta O O O Ga O O O Ga O", "tags": "111000101110100101011000000101000111100011001001010100101011011010010101222211222112211111121122212121211122111121112212211112222212212122211122111111111111111111111111", "positions_angstrom": [[9.866, 5.408, 11.122], [9.012, 5.429, 9.791], [4.75, 0.588, 10.013], [1.648, 9.165, 5.538], [3.771, 7.743, 5.16], [7.476, 1.032, 5.801], [2.442, 0.936, 14.705], [8.667, 5.42, 8.214], [7.598, 6.501, 12.917], [2.704, 9.85, 14.889], [2.894, 1.488, 13.272], [5.131, 8.196, 5.947], [9.237, 8.796, 11.135], [7.151, 5.95, 8.094], [3.136, 3.356, 7.103], [7.085, 7.457, 11.74], [9.757, 3.975, 6.192], [8.92, 5.684, 12.376], [4.71, 3.02, 7.075], [6.923, 1.576, 9.972], [1.997, 4.28, 9.312], [0.182, 9.459, 6.154], [2.316, 7.725, 5.856], [6.136, 0.165, 7.823], [9.752, 8.157, 5.816], [8.655, 4.036, 7.38], [6.038, 0.501, 6.263], [2.833, 4.343, 16.568], [9.465, 2.635, 5.386], [1.657, 4.577, 10.847], [4.958, 1.707, 6.137], [1.26, 6.576, 5.437], [10.224, 6.617, 6.001], [2.173, 7.652, 10.975], [2.99, 1.876, 15.979], [5.36, 2.15, 10.086], [5.102, 7.705, 15.092], [5.891, 5.716, 7.105], [1.317, 1.88, 8.405], [0.708, 3.971, 6.909], [6.238, 0.172, 9.42], [5.25, 6.105, 14.667], [0.189, 0.71, 8.563], [9.818, 6.382, 7.573], [7.55, 9.814, 12.817], [0.458, 9.828, 7.73], [9.933, 0.17, 5.438], [4.938, 2.978, 11.361], [9.016, 1.282, 6.154], [0.187, 10.406, 12.659], [6.062, 6.858, 5.931], [10.364, 0.487, 10.108], [9.345, 1.273, 7.775], [4.539, 5.926, 7.997], [3.312, 7.408, 9.834], [2.402, 7.455, 7.466], [0.999, 6.224, 10.902], [9.585, 5.311, 5.263], [0.02, 9.801, 11.198], [2.778, 4.427, 11.915], [4.741, 8.423, 7.518], [2.788, 7.767, 12.411], [6.99, 0.279, 14.015], [5.104, 2.772, 8.619], [7.66, 8.942, 11.458], [5.697, 9.625, 5.44], [1.774, 3.389, 7.974], [0.179, 4.012, 11.264], [5.662, 4.224, 6.505], [6.331, 5.712, 13.498], [3.788, 7.325, 8.273], [6.898, 9.391, 10.112], [4.474, 4.485, 23.4], [7.974, 9.738, 23.418], [6.223, 1.821, 22.304], [7.974, 0.706, 22.026], [2.797, 7.406, 20.188], [5.816, 1.093, 13.393], [6.225, 8.443, 23.788], [4.474, 3.232, 21.816], [7.977, 8.487, 21.833], [5.586, 5.233, 15.973], [7.02, 8.094, 17.822], [6.221, 5.633, 23.833], [6.22, 0.387, 23.84], [0.857, 1.392, 15.041], [6.241, 2.282, 20.226], [2.734, 6.045, 17.93], [4.431, 8.73, 19.732], [6.126, 6.108, 18.518], [6.215, 7.317, 20.179], [4.474, 0.705, 22.018], [9.886, 6.038, 18.547], [1.036, 3.432, 19.653], [4.473, 9.74, 23.415], [0.973, 0.706, 22.019], [0.973, 4.487, 23.406], [7.844, 3.715, 19.833], [4.476, 8.485, 21.832], [2.723, 7.864, 14.478], [7.972, 4.485, 23.404], [0.741, 4.661, 17.738], [2.723, 0.389, 23.836], [7.741, 2.927, 18.052], [0.794, 7.281, 14.172], [3.739, 6.01, 14.064], [2.725, 7.075, 22.313], [9.72, 3.193, 23.779], [9.864, 1.988, 20.03], [6.576, 10.055, 15.409], [4.552, 3.378, 19.732], [1.042, 8.689, 19.719], [9.726, 8.446, 23.789], [7.728, 8.81, 19.752], [7.969, 5.447, 18.432], [2.826, 9.927, 19.939], [7.974, 5.961, 22.02], [9.723, 1.824, 22.308], [4.476, 7.33, 18.106], [9.725, 7.076, 22.314], [2.725, 5.634, 23.833], [4.285, 9.913, 17.761], [9.525, 9.712, 19.664], [1.093, 7.205, 18.397], [2.759, 2.046, 20.107], [2.725, 3.194, 23.771], [0.969, 3.233, 21.822], [9.724, 0.389, 23.84], [2.724, 1.822, 22.302], [7.973, 3.234, 21.818], [4.345, 2.248, 18.001], [9.723, 5.634, 23.834], [0.975, 5.958, 22.02], [9.656, 7.302, 20.13], [0.974, 8.484, 21.832], [5.603, 8.897, 16.658], [0.973, 9.74, 23.414], [6.224, 7.076, 22.312], [6.222, 3.191, 23.773], [2.827, 0.786, 18.402], [6.125, 4.774, 20.072], [8.886, 0.719, 17.24], [4.475, 5.958, 22.015], [2.724, 8.446, 23.786], [1.233, 8.893, 10.62], [2.838, 4.455, 13.729], [9.666, 3.26, 16.049], [1.135, 3.293, 16.233], [2.556, 7.074, 16.252], [9.828, 4.526, 19.942], [4.322, 3.499, 14.354], [8.153, 2.202, 16.432], [9.764, 7.685, 15.115], [8.18, 7.341, 14.165], [1.069, 10.191, 18.247], [2.687, 4.6, 19.586], [4.538, 2.225, 12.962], [4.756, 4.64, 18.058], [4.629, 3.394, 16.395], [6.147, 9.88, 19.857], [9.542, 6.814, 16.686], [9.817, 9.483, 15.336], [10.026, 0.699, 18.693], [6.266, 2.498, 15.961], [1.276, 4.073, 14.53], [1.221, 2.185, 17.965], [10.01, 0.432, 14.233], [8.321, 1.22, 14.457]]}, "structure_after_r2SCAN": {"cell_angstrom": [10.5, 10.5, 29.0], "elements": "Si O O O O O Si Si Si O O Si O O O O Si O Si O O Si Si O O O Si O O Si O O Si Si O Si O Si O O Si Si Si O O O O O Si O O O O O O O O O Si O O O Si O Si O Si O O O Si O Hf Hf Hf O O O O O O O O O O O O Hf Hf Hf O O Hf Hf Hf O Hf Hf O Hf Hf O O O O O Hf O O O Hf Hf O Hf O O O Hf O Hf O O O O O O O O Hf O O O O O O Hf Hf Hf O Hf O O O O O Ga O Ta O O O Ta Ta O O O Ga O Ta O O O Ga O O O Ga O", "tags": "111000101110100101011000000101000111100011001001010100101011011010010101222211222112211111121122212121211122111121112212211112222212212122211122111111111111111111111111", "positions_angstrom": [[9.962, 5.324, 11.073], [9.059, 5.39, 9.776], [4.828, 0.564, 10.034], [1.648, 9.165, 5.538], [3.771, 7.743, 5.16], [7.476, 1.032, 5.801], [2.703, 0.719, 14.639], [8.667, 5.42, 8.214], [7.76, 6.416, 12.879], [2.953, 9.638, 14.853], [3.137, 1.248, 13.192], [5.131, 8.196, 5.947], [9.33, 8.68, 10.976], [7.151, 5.95, 8.094], [3.136, 3.356, 7.103], [7.214, 7.332, 11.676], [9.757, 3.975, 6.192], [9.076, 5.595, 12.358], [4.71, 3.02, 7.075], [6.997, 1.54, 9.906], [2.052, 4.294, 9.276], [0.182, 9.459, 6.154], [2.316, 7.725, 5.856], [6.136, 0.165, 7.823], [9.752, 8.157, 5.816], [8.655, 4.036, 7.38], [6.038, 0.501, 6.263], [3.092, 4.11, 16.54], [9.465, 2.635, 5.386], [1.737, 4.509, 10.825], [4.958, 1.707, 6.137], [1.26, 6.576, 5.437], [10.224, 6.617, 6.001], [2.244, 7.583, 10.971], [3.289, 1.668, 15.878], [5.444, 2.126, 10.056], [5.329, 7.515, 15.013], [5.891, 5.716, 7.105], [1.317, 1.88, 8.405], [0.708, 3.971, 6.909], [6.294, 0.129, 9.414], [5.445, 5.92, 14.591], [0.189, 0.71, 8.563], [9.818, 6.382, 7.573], [7.725, 9.664, 12.735], [0.458, 9.828, 7.73], [9.933, 0.17, 5.438], [5.096, 2.932, 11.364], [9.016, 1.282, 6.154], [0.292, 10.193, 12.621], [6.062, 6.858, 5.931], [10.415, 0.437, 10.109], [9.345, 1.273, 7.775], [4.539, 5.926, 7.997], [3.375, 7.356, 9.834], [2.402, 7.455, 7.466], [1.079, 6.15, 10.908], [9.585, 5.311, 5.263], [0.097, 9.693, 11.131], [2.872, 4.293, 11.855], [4.741, 8.423, 7.518], [2.876, 7.674, 12.393], [7.219, 0.117, 13.955], [5.104, 2.772, 8.619], [7.769, 8.817, 11.368], [5.697, 9.625, 5.44], [1.774, 3.389, 7.974], [0.257, 3.92, 11.178], [5.662, 4.224, 6.505], [6.542, 5.549, 13.44], [3.788, 7.325, 8.273], [6.956, 9.328, 10.07], [4.79, 4.192, 23.312], [8.29, 9.445, 23.331], [6.54, 1.528, 22.216], [8.29, 0.413, 21.938], [3.127, 7.103, 20.062], [6.083, 0.989, 13.34], [6.542, 8.15, 23.7], [4.791, 2.939, 21.728], [8.294, 8.194, 21.745], [5.776, 5.035, 15.884], [7.326, 7.859, 17.727], [6.538, 5.34, 23.745], [6.537, 0.094, 23.752], [1.129, 1.165, 14.999], [6.548, 2.017, 20.134], [3.05, 5.839, 17.919], [4.748, 8.475, 19.662], [6.432, 5.848, 18.438], [6.534, 7.054, 20.095], [4.79, 0.412, 21.93], [10.172, 5.766, 18.476], [1.323, 3.154, 19.579], [4.79, 9.447, 23.327], [1.29, 0.413, 21.931], [1.29, 4.194, 23.318], [8.132, 3.477, 19.773], [4.792, 8.192, 21.744], [2.93, 7.657, 14.458], [8.289, 4.192, 23.316], [0.976, 4.378, 17.667], [3.04, 0.096, 23.748], [8.046, 2.66, 18.01], [1.001, 7.029, 14.171], [3.948, 5.841, 13.946], [3.042, 6.782, 22.225], [10.037, 2.9, 23.691], [10.204, 1.694, 19.946], [6.806, 9.865, 15.331], [4.86, 3.102, 19.648], [1.327, 8.428, 19.636], [10.043, 8.153, 23.701], [8.037, 8.545, 19.67], [8.262, 5.177, 18.347], [3.121, 9.641, 19.866], [8.291, 5.668, 21.932], [10.039, 1.531, 22.22], [4.802, 7.091, 18.011], [10.042, 6.784, 22.226], [3.042, 5.341, 23.746], [4.601, 9.675, 17.707], [9.836, 9.449, 19.579], [1.37, 6.939, 18.329], [3.06, 1.766, 20.035], [3.041, 2.901, 23.683], [1.286, 2.94, 21.734], [10.041, 0.096, 23.752], [3.04, 1.53, 22.214], [8.29, 2.941, 21.731], [4.609, 1.993, 17.921], [10.04, 5.341, 23.746], [1.292, 5.665, 21.932], [9.955, 7.035, 20.052], [1.291, 8.191, 21.744], [5.892, 8.659, 16.592], [1.29, 9.447, 23.327], [6.541, 6.783, 22.224], [6.539, 2.898, 23.685], [3.124, 0.518, 18.34], [6.413, 4.522, 20.001], [9.152, 0.463, 17.159], [4.792, 5.666, 21.927], [3.04, 8.153, 23.698], [1.33, 8.819, 10.558], [3.053, 4.274, 13.658], [9.931, 2.998, 16.005], [1.403, 3.061, 16.186], [2.838, 6.824, 16.21], [10.125, 4.267, 19.888], [4.538, 3.33, 14.275], [8.414, 1.961, 16.376], [9.972, 7.48, 15.078], [8.357, 7.267, 14.113], [1.371, 9.917, 18.158], [2.976, 4.317, 19.48], [4.751, 2.05, 12.911], [5.079, 4.368, 17.985], [4.87, 3.177, 16.319], [6.464, 9.613, 19.805], [9.78, 6.593, 16.639], [10.116, 9.266, 15.341], [10.327, 0.429, 18.584], [6.531, 2.317, 15.912], [1.526, 3.847, 14.487], [1.527, 1.915, 17.879], [10.25, 0.221, 14.244], [8.57, 1.007, 14.404]]}, "run_times": ["melt and quench of 2 cells with the learned potential PET-MAD, 64 runs (168 atoms): 1,980 to 5,431 s each on 4 vCPUs (AMD EPYC, Intel Xeon).", "r²SCAN relaxation, 128 runs (168 atoms): 87 to 1,129 s each on 16 vCPUs (AMD EPYC, Intel Xeon).", "HSE06 single point, 4 runs (168 atoms): 411 to 964 s each on 16 vCPUs (AMD EPYC, Intel Xeon)."]}